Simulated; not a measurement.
{"property": "hyperfine couplings of a paramagnetic defect, as ESR and ENDOR would see them", "host": "4H-SiC", "formula": "SiC", "defect": "F on a site of C next to a vacancy of Si", "symbol": "F_C–v_Si", "charge": 0, "spin_S": "1/2", "lies_on": "the hexagonal site of C and the quasi-cubic site of Si", "method": "Every coupling is calculated by DFT, and not measured, in the plane-wave PAW program VASP 6.6.1 (a patched build), with the tensors as in Szász, Hornos, Marsman and Gali (Phys. Rev. B 88, 075202). Each is under its method's name: the screened hybrid HSE06; DD-PBE0, an unscreened hybrid with a share of 1/ε∞ = 0.151 of exact exchange (with ε∞ from r²SCAN in our DFT code); the meta-GGA r²SCAN; or the GGA PBEsol. With less exact exchange a trapped carrier tends to spread further. The cell has 160 sites, on r²SCAN's lattice from our DFT code, with the Γ point alone, a cutoff of 400 eV and the PAW files C, F and Si_GW. The starting structure and the spin came from an earlier search over sites, shapes and spins, in r²SCAN and HSE06 in our DFT code. HSE06 relaxed it at that spin, aiming at forces under 0.05 eV/Å. Each method was then made self-consistent at that one structure and spin, from HSE06's orbitals. To show the one k-point's error, which is probably smaller in the hybrids, PBEsol was also run on a 2×2×2 Monkhorst–Pack mesh. The contact term includes VASP's perturbative term for the core's polarisation at C and F, which VASP finds with a GGA's potential in every method. It leaves out the frozen core's polarisation at Si. The calculation is scalar-relativistic, with no spin–orbit coupling, and so has no g shift and no orbital term. It has no vibrations either. Nuclear spins, moments and abundances are from EasySpin's table, after Stone (IAEA INDC(NDS)-0658 and 0650).", "lab_check": "For nuclei other than transition-metal guests' own, the method passed its check against 73 measured couplings of 45 centres: HSE06's median error in a coupling's size was 7%, with 65 within 30%. DD-PBE0's was 7%, r²SCAN's 10% and PBEsol's 19%. HSE06's median error in 16 measured quadrupole couplings' sizes was 8%, and 58 of 71 centres had the point group of their source's model. Signs weren't checked, and many of the measured values were read from abstracts or from others' tables. Another 8 measured centres have no finished calculation.", "known_error": "In tests in HSE06 on a few centres, the largest coupling of the atom with the most spin changed by up to 7% in a cell twice as large (5 centres, in SiC, AlN, Si₃N₄ and HfO₂), by up to 3% with a higher cutoff and finer grids (9 centres), and by under 1% when relaxed further (10). In the first two of those tests, weaker couplings changed by up to 11% and 6%. All of those were at the Γ point. For five more centres in smaller cells of InGaZnO₄, In₂O₃ and ZnO, three of them at a mean-value point, the higher cutoff and finer grids changed none by over 4%. In narrower gaps the spin reaches further, and the errors are larger: for Se⁺ in Si, in PBEsol, 512 sites on a mesh changed the nearest Si's coupling by about 20%, and a weaker one by over a factor of two. Each PAW file was tested on a few small radicals or free ions, against all-electron X2C in PySCF in the same functional, with the coupling's operator by our own code. Each isotope below has VASP's error in a for the worst test with s-like spin, and for the worst with pure p or d spin, whose a comes from polarisation alone, where there was such a test. Those errors are percentages of the all-electron HSE06 value, and a positive one lies on the side away from zero. With p or d spin, much of r²SCAN's and PBEsol's difference from HSE06 in a is this error in the core's treatment, so b and the atoms' spins compare the functionals more fairly. The field gradients weren't tested in that way. Quadrupole couplings of B, Zn, Ga, Ge and In may be somewhat off. Searching 61 defects again, with three times the random moves, found a lower state at 7 of their 183 stable charges (4%).", "definitions": "Couplings are for H = S·A·I, with the state's whole spin S, and include the sign of the isotope's magnetic moment. The isotropic part a is the contact term. The axial part b is half of the dipolar principal value of largest size, so an axial tensor has a + 2b along its axis and a − b across it. At g = 2, 28.0 MHz splits a line by 1 mT. Vzz is the electric field gradient's principal value of largest size, and η is |Vxx − Vyy|/|Vzz|. In the methods other than HSE06, b and Vzz are from the principal values whose axes lie nearest to HSE06's. An atom's spin is the net spin, in electrons, of all the space that is nearer to it than to any other atom, so a vacancy's is shared among its neighbours. The parts by angular momentum are those within its PAW sphere, which misses much of a diffuse orbital and can take in some of a neighbour's. Places are in Å from the defect's middle. They and the axes are in the Cartesian frame of the primitive cell below. A small v is a vacancy.", "structure_in_HSE06": {"in_words": "One F lies 0.31 Å from a 4-fold site of C, with 3 Si at 1.89 to 2.35 Å. A 4-fold site of Si is empty, 2.14 Å from the F.", "atoms_as_element_x_y_z_spin": ["F 0.89 0.53 -0.27 0.00", "Si 0.66 2.29 0.35 0.00", "Si 2.34 -0.61 0.35 0.00", "C -0.89 -0.51 2.28 0.02", "C -0.90 -2.44 -0.43 0.16", "C -2.59 0.44 -0.43 0.62", "Si 0.63 0.35 -2.59 0.00"]}, "spin_on_all_atoms_by_element": {"HSE06": {"C": 0.96, "F": 0.0, "Si": 0.03}, "DD-PBE0": {"C": 0.96, "F": 0.0, "Si": 0.04}, "r²SCAN": {"C": 0.97, "F": 0.0, "Si": 0.03}, "PBEsol": {"C": 0.93, "F": 0.0, "Si": 0.07}, "PBEsol on the mesh": {"C": 0.91, "F": 0.0, "Si": 0.08}}, "isotopes": {"¹⁹F": {"I": "1/2", "γ/2π_MHz/T": 40.078, "natural_abundance_percent": 100.0, "tests_on_radicals": {"with s-like spin": {"all_electron_a_in_HSE06_MHz": 999, "VASP's_error_percent": {"HSE06": -1, "r²SCAN": 7, "PBEsol": 0}}, "with pure p spin": {"all_electron_a_in_HSE06_MHz": 153, "VASP's_error_percent": {"HSE06": 32, "r²SCAN": 205, "PBEsol": 59}}, "VASP's_error_in_b_in_HSE06_percent": 1}}, "¹³C": {"I": "1/2", "γ/2π_MHz/T": 10.708, "natural_abundance_percent": 1.07, "tests_on_radicals": {"with s-like spin": {"all_electron_a_in_HSE06_MHz": 288, "VASP's_error_percent": {"HSE06": 1, "r²SCAN": 9, "PBEsol": 5}}, "with pure p spin": {"all_electron_a_in_HSE06_MHz": 83.2, "VASP's_error_percent": {"HSE06": 5, "r²SCAN": 40, "PBEsol": 19}}, "VASP's_error_in_b_in_HSE06_percent": 3}}, "²⁹Si": {"I": "1/2", "γ/2π_MHz/T": -8.465, "natural_abundance_percent": 4.6832, "tests_on_radicals": {"with s-like spin": {"all_electron_a_in_HSE06_MHz": -416, "VASP's_error_percent": {"HSE06": 1, "r²SCAN": -5, "PBEsol": 2}}, "with pure p spin": {"all_electron_a_in_HSE06_MHz": -145, "VASP's_error_percent": {"HSE06": 3, "r²SCAN": -15, "PBEsol": 8}}, "VASP's_error_in_b_in_HSE06_percent": -1}}}, "about_the_shells": "No symmetry was imposed on the runs. The approximate point group has those of the crystal's operations that keep the nearby atoms within 0.07 Å (0.2 Å in a flexible network, if its bonds match), and the main spins and their couplings within 15%, in HSE06 or on a mesh if one was run. Spins and tensors are averaged over it, since the supercell and its k-point often have less symmetry than the defect. Where they split like nuclei by more than that, the group found is too low. A shell is the nuclei of one element that lie about as far from the defect's middle and whose principal values match within about 5% of the largest, by symmetry or by chance. Its values are their mean, and its place, neighbours and axis are those of one of them. Only the defect's own atoms, those with the most spin and the most strongly coupled are given, and none that lies nearly as close to the defect's image in the next cell. The values are for one frozen structure, whose spin can be gathered on fewer atoms than ESR finds. A real centre that hops or tunnels between like distortions shows their average, and one on another of the host's sites may differ.", "approximate_point_group": "C1", "shells": [{"nucleus": "¹⁹F", "count": 1, "role": "the defect's own", "place_Å": "0.89 0.53 -0.27", "from_the_nearest_atom_with_the_most_spin_Å": 3.48, "neighbours": "2 Si at 1.89 to 1.94 Å", "spin_on_each_atom": {"HSE06": 0.001, "DD-PBE0": 0.002, "r²SCAN": 0.001, "PBEsol": 0.003, "PBEsol on the mesh": 0.003}, "isotropic_a_MHz": {"HSE06": -10.4, "DD-PBE0": -8.81, "r²SCAN": -8.86, "PBEsol": -5.39, "PBEsol on the mesh": -3.31}, "core's_part_of_a_in_HSE06_MHz": -0.36, "axial_b_MHz": {"HSE06": 1.48, "DD-PBE0": 1.28, "r²SCAN": 1.27, "PBEsol": 0.99, "PBEsol on the mesh": 1.21}, "principal_values_in_HSE06_MHz": [-12.3, -11.4, -7.44], "axis_of_b_in_HSE06": "0.97 -0.23 0.12"}, {"nucleus": "¹³C", "count": 1, "role": "the one with the most spin in HSE06", "place_Å": "-2.59 0.44 -0.43", "neighbours": "3 Si at 1.83 Å", "spin_on_each_atom": {"HSE06": 0.625, "DD-PBE0": 0.572, "r²SCAN": 0.597, "PBEsol": 0.476, "PBEsol on the mesh": 0.476}, "spin_in_its_sphere_in_HSE06": {"s": 0.026, "p": 0.309}, "isotropic_a_MHz": {"HSE06": 114, "DD-PBE0": 98.5, "r²SCAN": 147, "PBEsol": 74.1, "PBEsol on the mesh": 78.1}, "core's_part_of_a_in_HSE06_MHz": -62.1, "axial_b_MHz": {"HSE06": 54.3, "DD-PBE0": 50.4, "r²SCAN": 53.8, "PBEsol": 41.4, "PBEsol on the mesh": 40.9}, "principal_values_in_HSE06_MHz": [223, 59.7, 59.5], "axis_of_b_in_HSE06": "0.79 -0.52 0.31"}, {"nucleus": "¹³C", "count": 1, "place_Å": "-0.90 -2.44 -0.43", "from_the_nearest_atom_with_the_most_spin_Å": 3.34, "neighbours": "3 Si at 1.78 to 1.80 Å", "spin_on_each_atom": {"HSE06": 0.157, "DD-PBE0": 0.192, "r²SCAN": 0.181, "PBEsol": 0.237, "PBEsol on the mesh": 0.191}, "spin_in_its_sphere_in_HSE06": {"s": 0.008, "p": 0.083}, "isotropic_a_MHz": {"HSE06": 38.2, "DD-PBE0": 41.5, "r²SCAN": 49.5, "PBEsol": 44.7, "PBEsol on the mesh": 36.2}, "core's_part_of_a_in_HSE06_MHz": -16.5, "axial_b_MHz": {"DD-PBE0": 17.6, "PBEsol": 20.8, "PBEsol on the mesh": 16.5}, "principal_values_in_HSE06_MHz": [67.5, 23.6, 23.5], "axis_of_b_in_HSE06": "-0.16 0.96 0.24"}, {"nucleus": "²⁹Si", "count": 1, "place_Å": "-2.43 2.11 0.29", "from_the_nearest_atom_with_the_most_spin_Å": 1.83, "neighbours": "4 C at 1.83 to 1.90 Å", "spin_on_each_atom": {"HSE06": 0.007, "DD-PBE0": 0.008, "r²SCAN": 0.004, "PBEsol": 0.011, "PBEsol on the mesh": 0.011}, "spin_in_its_sphere_in_HSE06": {"s": -0.004, "p": -0.007, "d": 0.011}, "isotropic_a_MHz": {"HSE06": 32.6, "DD-PBE0": 28.3, "r²SCAN": 30.7, "PBEsol": 21.2, "PBEsol on the mesh": 17.9}, "axial_b_MHz": {"HSE06": 0.97, "DD-PBE0": 0.82, "r²SCAN": 0.9, "PBEsol": 0.47, "PBEsol on the mesh": 0.41}, "principal_values_in_HSE06_MHz": [34.5, 32.4, 30.9], "axis_of_b_in_HSE06": "0.79 -0.56 0.26"}, {"nucleus": "²⁹Si", "count": 1, "place_Å": "-2.45 0.36 -2.25", "from_the_nearest_atom_with_the_most_spin_Å": 1.83, "neighbours": "4 C at 1.83 to 1.90 Å", "spin_on_each_atom": {"HSE06": 0.014, "DD-PBE0": 0.014, "r²SCAN": 0.011, "PBEsol": 0.016, "PBEsol on the mesh": 0.017}, "spin_in_its_sphere_in_HSE06": {"s": -0.003, "p": -0.006, "d": 0.011}, "isotropic_a_MHz": {"HSE06": 28.6, "DD-PBE0": 24.7, "r²SCAN": 26.8, "PBEsol": 18.2, "PBEsol on the mesh": 18.2}, "axial_b_MHz": {"HSE06": -1.32, "DD-PBE0": -1.19, "r²SCAN": -1.26, "PBEsol": -1.02, "PBEsol on the mesh": -1.2}, "principal_values_in_HSE06_MHz": [31.0, 28.9, 26.0]}, {"nucleus": "²⁹Si", "count": 1, "place_Å": "-3.96 -0.55 0.27", "from_the_nearest_atom_with_the_most_spin_Å": 1.83, "neighbours": "4 C at 1.83 to 1.90 Å", "spin_on_each_atom": {"HSE06": 0.004, "DD-PBE0": 0.004, "r²SCAN": 0.001, "PBEsol": 0.007, "PBEsol on the mesh": 0.007}, "spin_in_its_sphere_in_HSE06": {"s": -0.003, "p": -0.008, "d": 0.009}, "isotropic_a_MHz": {"HSE06": 29.2, "DD-PBE0": 25.2, "r²SCAN": 27.5, "PBEsol": 19.2, "PBEsol on the mesh": 19.2}, "axial_b_MHz": {"HSE06": 0.53, "DD-PBE0": 0.39, "r²SCAN": 0.44, "PBEsol": 0.23, "PBEsol on the mesh": 0.23}, "principal_values_in_HSE06_MHz": [30.2, 28.9, 28.5], "axis_of_b_in_HSE06": "1.00 0.04 -0.05"}, {"nucleus": "¹³C", "count": 1, "place_Å": "-3.96 3.03 -0.35", "from_the_nearest_atom_with_the_most_spin_Å": 2.93, "neighbours": "4 Si at 1.88 to 1.90 Å", "spin_on_each_atom": {"HSE06": 0.048, "DD-PBE0": 0.049, "r²SCAN": 0.05, "PBEsol": 0.051, "PBEsol on the mesh": 0.041}, "spin_in_its_sphere_in_HSE06": {"s": 0.003, "p": 0.03}, "isotropic_a_MHz": {"r²SCAN": 18.0, "PBEsol": 10.7, "PBEsol on the mesh": 14.5}, "core's_part_of_a_in_HSE06_MHz": -6.04, "axial_b_MHz": {"HSE06": 5.7, "DD-PBE0": 5.8, "r²SCAN": 5.95, "PBEsol": 5.84, "PBEsol on the mesh": 4.46}, "principal_values_in_HSE06_MHz": [26.2, 9.13, 9.08], "axis_of_b_in_HSE06": "-0.61 0.79 -0.04"}, {"nucleus": "¹³C", "count": 1, "place_Å": "-5.52 0.35 -0.35", "from_the_nearest_atom_with_the_most_spin_Å": 2.93, "neighbours": "4 Si at 1.87 to 1.90 Å", "spin_on_each_atom": {"HSE06": 0.028, "DD-PBE0": 0.028, "r²SCAN": 0.029, "PBEsol": 0.027, "PBEsol on the mesh": 0.029}, "spin_in_its_sphere_in_HSE06": {"s": 0.003, "p": 0.016}, "isotropic_a_MHz": {"HSE06": 15.4, "DD-PBE0": 14.0, "r²SCAN": 16.4, "PBEsol": 12.4, "PBEsol on the mesh": 13.2}, "core's_part_of_a_in_HSE06_MHz": -2.92, "axial_b_MHz": {"HSE06": 3.12, "DD-PBE0": 3.01, "r²SCAN": 3.19, "PBEsol": 2.84, "PBEsol on the mesh": 2.97}, "principal_values_in_HSE06_MHz": [21.6, 12.3, 12.2], "axis_of_b_in_HSE06": "0.97 -0.22 0.06"}], "agreement_between_methods": {"about": "Each is against HSE06. The overlap is 1 − Σ|s − s′|/Σ(|s| + |s′|) over all atoms, and is 1 where their spins are the same. The counts and the mean are over the shells above that have a principal value of 5 MHz or more in HSE06, and the mean is of the changes' sizes, in the principal value whose axis lies nearest to that of HSE06's largest.", "DD-PBE0": {"overlap_of_the_atoms'_spins": 0.94, "shells_with_the_same_sign_of_a": "8 of 8", "same_strongest_shell": true, "mean_change_in_the_largest_principal_value_percent": 12}, "r²SCAN": {"overlap_of_the_atoms'_spins": 0.96, "shells_with_the_same_sign_of_a": "8 of 8", "same_strongest_shell": true, "mean_change_in_the_largest_principal_value_percent": 11}, "PBEsol": {"overlap_of_the_atoms'_spins": 0.85, "shells_with_the_same_sign_of_a": "8 of 8", "same_strongest_shell": true, "mean_change_in_the_largest_principal_value_percent": 30}}, "host_crystal": {"space_group": "P6_3mc", "primitive_cell_Å": ["3.0779 0.0000 0.0000", "-1.5390 2.6655 0.0000", "0.0000 0.0000 10.0772"], "supercell_matrix": [[0, 4, 0], [2, -1, -1], [-5, -2, 0]], "nearest_image_Å": 12.3}, "run_times": ["a rough start in PBEsol or PBEsol+U, an HSE06 relaxation, and the couplings in HSE06 and then in the three other methods, and in PBEsol on a mesh, in VASP (159 atoms): 2,965 s on 16 vCPUs (Intel Xeon)."]}